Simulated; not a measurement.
{"material": "amorphous SiO₂/largely crystalline HfO₂ with an oxide layer of Hg, at 3.6×10¹⁴ cations/cm²", "family": "thinner and thicker dipole layers between amorphous silica and largely crystalline hafnia", "design": {"dopant": "Hg", "codopant": null, "share": 50, "cations": 4}, "added_cations_1e14_per_cm2": {"Hg": 3.63}, "method": "Learned potentials made this structure. NEP89 quenched the two films, and PET-MAD relaxed them, and then, with every mass set to 25 u, melted the middle of the stack at 5000 K, held it at 3200 K for 4.5 ps, cooled it to 1400 K in 9 ps and then to 100 K, and relaxed it. r²SCAN at 500 eV (PAW, Γ point, dipole correction) then relaxed it for up to 12 steps, towards 0.12 eV/Å. Atoms tagged 0 stayed where the potentials put them, and those tagged 2 moved as one body. The undoped stacks' and crystalline oxides' values were calculated beforehand in the DFT code, with the same PAW files. A threshold shift is the vacuum step of a blank, which is the same stack with a layer of HfO₂, less this stack's. The blank's layer has as many cations as this one. What HSE06 adds to the blank is taken from a blank with eight. No cell was tested for whether bonds still join the silica to the hafnia.", "check_against_measurements": "At this dose the method failed its check. With La, Al and Y, mean shifts from the blank were 0.165 V off, where predicting no shift gives 0.166, though the three came out in the measured order. From the stack with no layer, which wasn't the check's zero, they were 0.05 V off. The measured values were interpolated or scaled from other doses, and the other elements and quantities are unchecked at this one. No measured shift was compared for Hg.", "limits": "There is no silicon channel, gate metal or fixed charge, and the layer was put at the interface by hand. The potentials have no explicit long-range electrostatics. PET-MAD's energies favour large dipoles more than r²SCAN's do, so it probably exaggerates differences between layers. The slab's free faces can set its gap. The melt's height is fixed by an assumed volume for each oxide, which the added thickness mostly repeats.", "note": "This is one small glass. Its step scatters from glass to glass by 0.6 to 1.2 V, depending on the layer, so only the mean of many is a prediction. A state's shares are as the DFT code divides it among the atoms, and another division would give other shares.", "zero_of_the_shifts": "The blank only adds HfO₂ to HfO₂, which should shift nothing, yet its vacuum step lies 0.21 ± 0.05 V from that of the stack with no layer, for an unknown cause. So the zero of these shifts is unsure by about that much, and those from the blank were mostly more negative than the measured ones.", "threshold_shift_of_all_cells_V": {"mean": -0.625, "standard_error": 0.087, "cells": 96, "mean_from_the_stack_with_no_layer": -0.365}, "r2SCAN": {"vacuum_step_hafnia_less_silica_eV": -0.202, "slab_gap_eV": 1.867, "highest_filled_state_shares": {"Si": 0.0, "O": 0.95, "Hf": 0.04, "Hg": 0.0}, "lowest_empty_state_shares": {"Si": 0.01, "O": 0.45, "Hf": 0.05, "Hg": 0.49}, "threshold_shift_V": -1.51, "largest_force_left_eV_per_angstrom": 0.322, "dopants": {"Hg": {"effective_coordination_number": 2.68, "oxygen_bond_angstrom": 2.15, "share_of_its_oxygens_on_Si": 0.5, "share_of_its_oxygens_on_Hf": 0.67}}, "Si_O_Si_bridges": 41, "oxygens_on_one_Si": 15, "O_O_bonds": 0}, "structure_from_the_learned_potentials": {"cell_angstrom": [10.5, 10.5, 28.0], "elements": "Si O Si O O O O Si Si Si O Si Si O O O O O Si O O O Si Si O O Si O O Si Si O Si O O O O O Si O O Si O O O O O Si Si O O O O Si Si O O O O O O Si Si O O O O Si O Si O O O Hf Hf O Hf Hf O Hf Hf O O O O O O O O O Hf Hf Hf O O O O O O O Hf Hf Hf Hf O O O O Hf O O O Hf O O Hf O O O O O Hf O O O O O Hf O O O O Hf O Hf Hf Hf Hf O O O O O Hf O Hg O Hg Hg O O Hg", "tags": "11111001000011011001110101010110000100111000010100101100000111001011101122211121121121111122211112121112121211111212221211212212111211111211122111111111", "positions_angstrom": [[6.374, 6.876, 9.721], [9.451, 10.098, 12.194], [1.655, 4.362, 10.639], [2.294, 0.901, 10.083], [7.298, 0.348, 9.933], [4.228, 0.771, 6.037], [3.615, 0.023, 8.391], [10.126, 6.334, 10.144], [8.544, 1.323, 6.152], [1.654, 8.799, 6.657], [7.317, 7.693, 6.134], [6.32, 3.353, 6.189], [7.673, 4.557, 11.029], [7.169, 3.304, 10.091], [10.498, 6.438, 8.578], [6.637, 5.816, 10.926], [9.022, 5.178, 10.37], [3.289, 8.769, 6.488], [4.272, 9.977, 7.006], [6.768, 8.34, 10.296], [3.237, 4.165, 16.625], [6.878, 0.138, 15.335], [1.027, 1.058, 5.868], [5.815, 3.03, 9.232], [3.034, 5.487, 8.054], [4.759, 2.105, 10.051], [7.544, 6.204, 6.776], [9.687, 7.813, 10.672], [8.376, 9.32, 8.017], [3.88, 0.884, 10.721], [0.583, 1.829, 14.679], [3.107, 3.1, 7.163], [0.102, 6.146, 6.998], [7.594, 2.522, 5.604], [7.888, 10.376, 5.737], [1.136, 0.728, 13.626], [9.104, 5.886, 6.469], [1.35, 9.315, 8.198], [4.251, 4.644, 17.794], [9.938, 10.414, 9.763], [0.924, 5.797, 10.912], [2.081, 4.222, 7.698], [1.308, 1.248, 7.474], [0.946, 4.78, 6.691], [2.177, 1.953, 5.09], [1.215, 3.258, 11.697], [8.712, 1.345, 7.797], [6.334, 9.831, 10.845], [7.343, 9.203, 6.737], [6.665, 4.953, 6.196], [5.452, 5.642, 16.974], [1.139, 9.95, 5.61], [4.782, 10.041, 10.449], [3.993, 5.479, 9.358], [8.544, 0.18, 8.921], [5.803, 9.532, 7.129], [6.145, 2.661, 7.667], [0.892, 7.412, 6.348], [7.179, 6.339, 8.355], [0.24, 1.1, 16.018], [1.388, 3.793, 9.109], [1.896, 4.193, 15.712], [2.012, 0.276, 8.585], [4.918, 3.121, 5.352], [3.228, 4.864, 10.66], [10.025, 1.533, 5.508], [1.319, 9.229, 11.362], [10.254, 9.306, 11.009], [5.17, 4.468, 9.01], [3.613, 2.255, 5.863], [4.751, 6.904, 9.488], [6.461, 10.161, 12.413], [2.09, 9.67, 21.061], [9.096, 7.998, 22.192], [0.357, 5.562, 20.583], [9.222, 7.156, 16.628], [9.133, 2.631, 19.965], [5.255, 0.366, 14.174], [9.106, 4.572, 21.089], [7.83, 3.166, 14.393], [5.416, 7.639, 18.111], [7.347, 6.754, 22.319], [5.47, 3.5, 17.866], [7.366, 1.194, 19.82], [5.594, 1.606, 21.766], [0.189, 8.987, 18.91], [1.804, 2.919, 14.748], [4.793, 8.08, 16.268], [9.689, 2.467, 14.072], [7.473, 3.702, 19.312], [3.837, 0.271, 21.598], [7.338, 0.27, 21.61], [5.594, 8.007, 22.185], [3.947, 8.959, 18.686], [4.056, 0.729, 15.705], [7.529, 2.615, 16.349], [3.686, 0.854, 12.334], [3.849, 9.193, 22.902], [1.973, 9.861, 17.406], [9.097, 1.602, 21.782], [2.018, 8.177, 18.602], [0.248, 0.43, 17.861], [3.309, 7.452, 15.029], [3.857, 5.565, 20.582], [3.684, 3.817, 19.278], [2.096, 1.606, 21.764], [5.648, 0.981, 18.042], [2.085, 7.1, 20.385], [3.629, 0.485, 17.642], [3.858, 1.229, 19.787], [0.508, 4.3, 16.567], [5.904, 2.403, 13.895], [2.06, 2.655, 19.922], [5.607, 4.579, 21.079], [7.456, 6.183, 18.561], [0.336, 0.268, 21.609], [5.587, 7.099, 20.379], [3.846, 6.752, 22.322], [4.551, 6.157, 14.039], [0.342, 9.188, 22.91], [9.044, 9.866, 17.299], [7.496, 0.699, 17.238], [7.336, 9.191, 22.91], [2.122, 1.807, 18.04], [2.106, 4.576, 21.08], [0.347, 6.748, 22.328], [9.131, 1.774, 18.124], [7.362, 5.563, 20.581], [0.345, 3.679, 19.554], [4.084, 9.132, 13.839], [1.689, 8.307, 14.207], [5.596, 9.671, 21.05], [7.127, 4.512, 17.287], [6.996, 8.839, 18.245], [0.455, 6.273, 16.597], [8.871, 8.057, 18.363], [5.672, 2.351, 19.694], [2.093, 8.002, 22.19], [3.823, 6.105, 18.603], [2.147, 7.352, 16.799], [0.388, 1.15, 19.83], [9.099, 7.095, 20.384], [9.09, 9.666, 21.064], [2.276, 9.747, 13.054], [0.48, 6.352, 18.594], [4.922, 4.2, 13.873], [7.831, 4.06, 12.534], [10.427, 1.651, 11.746], [8.165, 9.005, 13.687], [7.615, 4.911, 15.312], [1.897, 5.662, 14.989], [6.649, 7.1, 14.586]]}, "structure_after_r2SCAN": {"cell_angstrom": [10.5, 10.5, 28.0], "elements": "Si O Si O O O O Si Si Si O Si Si O O O O O Si O O O Si Si O O Si O O Si Si O Si O O O O O Si O O Si O O O O O Si Si O O O O Si Si O O O O O O Si Si O O O O Si O Si O O O Hf Hf O Hf Hf O Hf Hf O O O O O O O O O Hf Hf Hf O O O O O O O Hf Hf Hf Hf O O O O Hf O O O Hf O O Hf O O O O O Hf O O O O O Hf O O O O Hf O Hf Hf Hf Hf O O O O O Hf O Hg O Hg Hg O O Hg", "tags": "11111001000011011001110101010110000100111000010100101100000111001011101122211121121121111122211112121112121211111212221211212212111211111211122111111111", "positions_angstrom": [[6.37, 6.91, 9.684], [9.531, 9.802, 12.341], [1.703, 4.433, 10.644], [2.292, 0.893, 10.088], [7.283, 0.371, 9.904], [4.228, 0.771, 6.037], [3.615, 0.023, 8.391], [10.102, 6.292, 10.117], [8.544, 1.323, 6.152], [1.654, 8.799, 6.657], [7.317, 7.693, 6.134], [6.32, 3.353, 6.189], [7.662, 4.587, 10.951], [7.142, 3.302, 10.083], [10.498, 6.438, 8.578], [6.646, 5.851, 10.877], [9.036, 5.1, 10.278], [3.289, 8.769, 6.488], [4.272, 9.977, 7.006], [6.78, 8.368, 10.227], [3.188, 4.229, 16.345], [6.876, 0.04, 15.208], [1.027, 1.058, 5.868], [5.8, 3.056, 9.209], [3.034, 5.487, 8.054], [4.73, 2.132, 10.004], [7.544, 6.204, 6.776], [9.583, 7.746, 10.613], [8.376, 9.32, 8.017], [3.905, 0.899, 10.682], [0.538, 1.821, 14.358], [3.107, 3.1, 7.163], [0.102, 6.146, 6.998], [7.594, 2.522, 5.604], [7.888, 10.376, 5.737], [1.125, 0.799, 13.243], [9.104, 5.886, 6.469], [1.35, 9.315, 8.198], [4.221, 4.669, 17.514], [9.881, 10.443, 9.901], [0.907, 5.827, 10.917], [2.081, 4.222, 7.698], [1.308, 1.248, 7.474], [0.946, 4.78, 6.691], [2.177, 1.953, 5.09], [1.325, 3.325, 11.721], [8.712, 1.345, 7.797], [6.341, 9.827, 10.802], [7.343, 9.203, 6.737], [6.665, 4.953, 6.196], [5.455, 5.629, 16.73], [1.139, 9.95, 5.61], [4.786, 10.051, 10.419], [4.008, 5.525, 9.334], [8.544, 0.18, 8.921], [5.803, 9.532, 7.129], [6.145, 2.661, 7.667], [0.892, 7.412, 6.348], [7.179, 6.339, 8.355], [0.186, 0.988, 15.644], [1.415, 3.81, 9.13], [1.847, 4.254, 15.429], [2.012, 0.276, 8.585], [4.918, 3.121, 5.352], [3.257, 4.959, 10.658], [10.025, 1.533, 5.508], [1.31, 9.099, 11.203], [10.215, 9.162, 11.06], [5.172, 4.498, 8.992], [3.613, 2.255, 5.863], [4.755, 6.953, 9.437], [6.483, 10.12, 12.368], [2.083, 9.711, 20.755], [9.089, 8.04, 21.886], [0.35, 5.603, 20.277], [9.198, 7.363, 16.137], [9.162, 2.692, 19.701], [5.183, 0.377, 13.923], [9.098, 4.614, 20.783], [7.841, 3.187, 14.197], [5.478, 7.669, 17.913], [7.34, 6.795, 22.013], [5.422, 3.492, 17.589], [7.38, 1.209, 19.468], [5.587, 1.648, 21.46], [0.212, 9.094, 18.641], [1.719, 2.926, 14.551], [5.096, 8.044, 15.866], [9.619, 2.399, 13.753], [7.448, 3.711, 19.052], [3.83, 0.312, 21.292], [7.331, 0.312, 21.304], [5.586, 8.048, 21.879], [3.988, 8.979, 18.298], [4.038, 0.723, 15.456], [7.5, 2.624, 16.126], [3.745, 0.892, 12.296], [3.841, 9.234, 22.596], [1.979, 9.879, 17.094], [9.09, 1.644, 21.476], [2.013, 8.198, 18.275], [0.286, 0.492, 17.563], [3.383, 7.403, 14.706], [3.85, 5.606, 20.276], [3.657, 3.862, 18.987], [2.088, 1.648, 21.458], [5.61, 1.0, 17.796], [2.078, 7.141, 20.079], [3.617, 0.531, 17.387], [3.815, 1.289, 19.498], [0.449, 4.5, 16.236], [5.96, 2.383, 13.678], [2.039, 2.703, 19.639], [5.6, 4.62, 20.772], [7.504, 6.194, 18.245], [0.328, 0.31, 21.303], [5.58, 7.14, 20.073], [3.839, 6.793, 22.016], [4.525, 6.105, 13.715], [0.335, 9.23, 22.604], [9.037, 9.924, 17.047], [7.532, 0.767, 17.197], [7.329, 9.233, 22.604], [2.08, 1.846, 17.728], [2.099, 4.618, 20.774], [0.34, 6.789, 22.022], [9.183, 1.872, 17.831], [7.354, 5.604, 20.275], [0.338, 3.777, 19.226], [4.022, 9.095, 13.6], [1.618, 8.283, 14.065], [5.588, 9.713, 20.744], [7.103, 4.466, 17.094], [7.051, 8.842, 18.07], [0.472, 6.468, 16.091], [8.967, 8.076, 18.056], [5.63, 2.391, 19.433], [2.085, 8.043, 21.884], [3.827, 6.147, 18.316], [2.278, 7.339, 16.485], [0.382, 1.246, 19.546], [9.092, 7.137, 20.078], [9.083, 9.707, 20.758], [2.204, 9.696, 12.898], [0.372, 6.581, 18.131], [4.959, 4.183, 13.614], [7.82, 4.17, 12.467], [10.628, 1.711, 11.25], [8.411, 9.88, 14.023], [7.69, 4.997, 15.14], [1.912, 5.676, 14.613], [6.787, 6.986, 15.022]]}, "run_times": ["melt and quench of 2 cells with the learned potential PET-MAD, 64 runs (152 atoms): 1,968 to 5,319 s each on 4 vCPUs (AMD EPYC, Intel Xeon).", "r²SCAN relaxation, 122 runs (152 atoms): 125 to 1,780 s each on 16 vCPUs (AMD EPYC, Intel Xeon).", "HSE06 single point, 4 runs (152 atoms): 335 to 426 s each on 16 vCPUs (AMD EPYC)."]}